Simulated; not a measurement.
{"formula": "Ba3Mn2Ge4O14", "space_group": "C2", "property": "effective masses", "method": {"name": "r²SCAN+U without spin–orbit coupling or phonons, as the bare bands' conductivity masses, averaged over each edge's carriers at 300 K", "program": "The DFT code and BoltzTraP2 26.3.1"}, "notes": ["A carrier's mass is the harmonic mean over directions.", "The distance to the next band is the least at one k-point, among the states within 0.1 eV of the edge.", "A density-of-states mass is that of one band with both spins which would hold as many carriers.", "The moments are held in their order, which a real crystal may have lost at 300 K. Another order, even of nearly the same energy, can halve or double a heavy mass.", "Values are capped at 50 mₑ. A heavier mass is only rough, and the interpolation's noise can make it far too light.", "These masses can depend strongly on the U, and with the same U two codes differed by a quarter in one of our tests. Real carriers in such a crystal may hop as small polarons, which are left out.", "Coordinates of k are in the reciprocal axes of the conventional cell.", "The remaining notes are on the crystal's structure and ground state.", "In our tests on oxides, the gap in r²SCAN with a U missed measured ones by 0.5 eV on average, and was about as often too wide as too narrow.", "r²SCAN+U can choose the wrong magnetic order, or give one to a crystal that really has none."], "caution": "Some of these results are doubtful; see the notes after them.", "values": {"electron_mass_mₑ": 3.0, "electron_masses_by_direction_mₑ": {"at 10° from c": 2.2, "along b": 2.3, "at 10° from the normal to the bc plane": 7.4}, "electron_density_of_states_mass_mₑ": 1.7, "effective_density_of_conduction_states_at_300_K_per_cm3": 5.8e+19, "conduction_bottom_at": "zone-boundary point k = (0, 0, 0.5)", "distance_to_the_next_conduction_band_of_its_spin_eV": 0.71, "distance_to_the_conduction_bottom_of_the_other_spin_eV": 1.15, "hole_mass_mₑ": 5.8, "hole_masses_by_direction_mₑ": {"along b": 2.0, "at 29° from c": "over 50", "at 13° from [101]": "over 50"}, "hole_density_of_states_mass_mₑ": 8.1, "effective_density_of_valence_states_at_300_K_per_cm3": 5.8e+20, "valence_top_at": "zone-boundary point k = (1, 0, 0)", "distance_to_the_next_valence_band_of_its_spin_eV": 0.11, "distance_to_the_valence_top_of_the_other_spin_eV": 0.85}, "structure": {"cell": {"a": 15.162, "b": 8.155, "c": 5.404, "beta": 93.54}, "sites": [["Ba", "2a", 0, 0, 0], ["Ba", "4c", 0.2044, 0.6716, 0.9851], ["Mn", "2a", 0, 0.4705, 0], ["Mn", "2b", 0, 0.6573, 0.5], ["Ge", "4c", 0.1267, 0.349, 0.4575], ["Ge", "4c", 0.1667, 0.9653, 0.5107], ["O", "4c", 0.0566, 0.6354, 0.2015], ["O", "4c", 0.059, 0.2946, 0.2004], ["O", "4c", 0.088, 0.8471, 0.6449], ["O", "4c", 0.0942, 0.4916, 0.6705], ["O", "4c", 0.1557, 0.1685, 0.6333], ["O", "4c", 0.1747, 0.9644, 0.1961], ["O", "4c", 0.2294, 0.4084, 0.3301]], "relaxed_in": "r²SCAN+U (U = 1.7 eV on Mn)", "starting_structure": "a guess, made by putting other elements into another crystal's structure, and relaxing or resizing it with learned potentials"}, "ground_state": {"method": "r²SCAN+U", "program": "dft", "energy_above_hull_meV_per_atom": 0, "magnetic_order": "ferromagnetic", "kind_of_order_is_decided_in_this_method": false}, "notes_on_the_results": {"notes": ["The valence band comes within 0.02 eV of its top at the zone-boundary point k = (0, 0, 0.5) too.", "Holes, whose edge lies at the zone-boundary point k = (1, 0, 0): 1.99 mₑ along b, 95 at 29° from c and 290 at 13° from [101], with a harmonic mean of 5.82. Their band comes within 0.02 eV of that edge at the zone-boundary point k = (0, 0, 0.5), where the gap counts as direct. Their density-of-states mass, that of one band with both spins which would hold as many carriers as all their valleys do, is 8.07 mₑ. At the edge's own wavevector, the next band of its spin lies 0.35 eV lower. Among the states within 0.1 eV of the edge, that vertical distance falls to about 0.11 eV. The other spin's edge lies about 0.85 eV lower.", "The gap of these bands, 1.78 eV, is well under HSE06's, 3.22, but HSE06 can overstate the gaps of such compounds, so either may be the nearer.", "The remaining notes are on the crystal's structure and ground state.", "The magnetic order is undecided, since the lowest states are too close to rank with confidence.", "The gap depends on the order: in r²SCAN+U and on the same k-points, another state, with opposed spins and no net moment, has a gap that is 0.13 eV wider."], "on_the_method": {"known_error": "We have no test on magnets or on bands as narrow as its holes', whose masses depend strongly on the functional and the U, and whose real carriers often hop as small polarons."}}, "run_times": {"this_property": ["r²SCAN+U single point with band energies, 5 runs (23 atoms, 144 k-points, spin-polarised): from 37 s (bands at 1 k-point) to 3.2 min (bands at 320 k-points) on 16 vCPUs (AMD EPYC), summing to 11 min.", "BoltzTraP2, band interpolation and Boltzmann transport (23 atoms, 4 bands, 312 irreducible k-points): 5 s on 4 vCPUs (AMD EPYC).", "Together these used 2.9 vCPU-hours."]}}